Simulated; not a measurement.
{"formula": "FePd15Cu4", "space_group": "P4/mmm", "property": "relaxed structure and formation energy", "method": {"name": "r²SCAN", "program": "dft", "known_error": "On magnetic metals in our tests, it missed measured formation enthalpies by 0.08 eV per atom and volumes by 2% on average. Its competing phases and elements may have used any of our builds. Put on one zero, their energies agreed within 0.13 meV per atom in nine of ten, but about one magnetic run in fifty ended in another state."}, "notes": ["A learned potential took the relaxation's first steps, and DFT finished it. No distortion of lower symmetry was looked for, except any that an order of spins or orbitals brings, so the crystal may be unstable against one.", "The hull is built from a list of measured and predicted phases of these elements, in the same method. Most of those were relaxed by a learned potential and then loosely by DFT, which in a few left the potential's cell as it was.", "In our tests the cohesive energies of 22 transition metals missed by 0.4 eV per atom on average, and a compound carries its elements' errors in proportion.", "The states at the Fermi level are averaged over about 0.1 eV.", "A label such as Pd1 counts that element's sites, in the structure's order.", "The formation energy is relative to ferromagnetic bcc Fe, fcc Pd (ferromagnetic in r²SCAN, unlike the real metal; the moments lower that metal by about 10 meV per Pd atom) and fcc Cu.", "Our list of phases has no other structure of this formula, so none was compared.", "r²SCAN puts the magnetic metals Cr, Fe and Co too low in energy beside many of their compounds, so one that has been made can seem unstable, most of all where that element is among its competing phases. In our tests, the formation energies of CoSb, Co₂P, Zr₂Co, HfCo₂, FeGe, FeSi and Cr₃Si lay about 0.1 to 0.2 eV per atom above measured ones, but those of Pt's alloys with Cr or Fe (CrPt₃, FePt, FePt₃ and Fe₃Pt) lay about as far below.", "r²SCAN can give a metal moments that are too large, or that the real one lacks, and can choose the wrong order."], "values": {"formation_energy_eV_per_atom": -0.08, "energy_above_hull_meV_per_atom": 16, "cohesive_energy_eV_per_atom": 4.17, "band_gap_eV": 0.0, "states_at_fermi_level_per_eV_per_atom": 0.97, "unenhanced_sommerfeld_coefficient_mJ_per_K2_per_mol_of_atoms": 2.29, "density_g_per_cm3": 11.15, "volume_Å3_per_atom": 14.19, "magnetic_order": "antiferromagnetic", "kind_of_order_is_decided_in_this_method": true, "net_moment_μB_per_formula_unit": 0.0, "dimensions_of_bonding": 3, "is_polar": false, "nearest_neighbours_Å": {"Fe–Pd": 2.71, "Pd–Cu": 2.71, "Pd–Pd": 2.71}, "neighbours": {"Fe": "12 Pd (8 at 2.71 and 4 at 2.72 Å) [cuboctahedron]", "Pd1": "8 Pd at 2.71 Å and 4 Fe at 2.72 Å [cuboctahedron]", "Pd2, Pd3, Pd4 and Pd6": "8 Pd at 2.71 to 2.72 Å and 4 Cu at 2.71 to 2.72 Å [cuboctahedron]", "Pd5": "2 Fe at 2.71 Å, 8 Pd (2 at 2.71 and 6 at 2.72 Å) and 2 Cu at 2.73 Å [cuboctahedron]", "Cu1 and Cu2": "12 Pd at 2.71 to 2.73 Å [cuboctahedron]"}, "shortest_distances_of_other_pairs_Å": {"Cu–Cu": 3.81, "Fe–Cu": 3.84, "Fe–Fe": 3.85}, "lowest_mixture_of_other_formulas": [{"formula": "FePd8", "space_group": "I4/mmm", "share_of_atoms": 0.45, "formation_energy_eV_per_atom": -0.104, "structure_is_from": "OQMD"}, {"formula": "PdCu", "space_group": "Pm-3m", "share_of_atoms": 0.4, "formation_energy_eV_per_atom": -0.124, "structure_is_from": "the Materials Project"}, {"formula": "Pd", "share_of_atoms": 0.15}], "energy_above_that_mixture_meV_per_atom": 16}, "structure": {"cell": {"a": 3.852, "c": 19.124}, "sites": [["Fe", "1a", 0, 0, 0], ["Pd", "1c", 0.5, 0.5, 0], ["Pd", "2e", 0, 0.5, 0.5], ["Pd", "2h", 0.5, 0.5, 0.2003], ["Pd", "2h", 0.5, 0.5, 0.4006], ["Pd", "4i", 0, 0.5, 0.0997], ["Pd", "4i", 0, 0.5, 0.3007], ["Cu", "2g", 0, 0, 0.201], ["Cu", "2g", 0, 0, 0.4001]], "relaxed_in": "r²SCAN", "before_relaxation": {"source": "a calculated one from the Alexandria database", "space_group": "P4/mmm", "cell": {"a": 3.885, "c": 19.466}, "sites": [["Fe", "1a", 0, 0, 0], ["Pd", "1c", 0.5, 0.5, 0], ["Pd", "2e", 0, 0.5, 0.5], ["Pd", "2h", 0.5, 0.5, 0.1998], ["Pd", "2h", 0.5, 0.5, 0.4003], ["Pd", "4i", 0, 0.5, 0.0992], ["Pd", "4i", 0, 0.5, 0.3002], ["Cu", "2g", 0, 0, 0.2003], ["Cu", "2g", 0, 0, 0.3999]]}}, "notes_on_the_results": {"notes": ["The relaxed crystal is itself among the listed phases, one from Alexandria."]}, "run_times": {"relaxation_and_ground_state": ["The learned potential PET-OMat, first guess at the structure, which DFT may not use (20 atoms): 8 s on 4 vCPUs (Intel Xeon).", "r²SCAN single point, 2 runs (20 atoms): 13 s (36 k-points, spin-polarised) and 29 s (162 k-points, light settings) on 4 vCPUs.", "r²SCAN single point, 14 runs (spin-polarised): from 10 s (20 atoms, 162 k-points, light settings) to 2.2 min (40 atoms, 392 k-points) on 16 vCPUs (AMD EPYC), summing to 8.5 min.", "r²SCAN relaxation (20 atoms, 128 k-points, spin-polarised, 5 steps): 15 s on 16 vCPUs (AMD EPYC).", "r²SCAN single point with band energies (40 atoms, 392 k-points, bands at 74 k-points, spin-polarised): 3.0 min on 16 vCPUs (AMD EPYC).", "Together these used 3.2 vCPU-hours."]}}